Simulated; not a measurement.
{"series": "Capture at the levels of Ga_N in wurtzite GaN", "what_changes": "the charge", "about": "These values are gathered from the members' own records, and the series may have further members that aren't given here. A pair of members is compared in the methods that have both. The methods disagree on it if two put it in opposite orders, each by more than any stated margin, and it's otherwise too close to tell if one is within that margin. Signs are counted likewise. A percentage is null where the mean size is within the margin. Agreement between methods doesn't show that they're right.", "quantities": [{"quantity": "the level above the valence band, in eV", "methods_and_checks": ["DFT, in supercells of 120 to 224 sites, with the screened hybrid HSE06, r²SCAN with 1/ε∞ of exact exchange (DD-r²SCAN), the middle-range hybrid HISS and plain r²SCAN. Each has its own band edges and its own curves, along the line between the two charges' minima. A small v is a vacancy. HSE06's levels passed their lab check, missing 55 measured ones, mostly in Si, Ge and GaN, by 0.13 eV on average (10% of the gap), while HISS's and r²SCAN's failed it. HSE06's differences within a host missed by 0.14 eV, nearly their own mean size, its only three in oxides were about 0.4 eV too shallow, and no gate oxide or silicon nitride was checked."], "members": [{"member": "(+4/+3)", "note": "+3 is never the stable charge.", "HSE06": 1.01, "DD-r²SCAN": 1.16, "HISS": 1.35, "r²SCAN": 0.4}, {"member": "(+3/+2)", "note": "+3 is never the stable charge. Its own record has further notes.", "HSE06": 1.05, "DD-r²SCAN": 1.17, "HISS": 1.37, "r²SCAN": 0.31}, {"member": "(+2/+1)", "note": "Its own record has further notes.", "HSE06": 1.21, "DD-r²SCAN": 1.32, "HISS": 1.48}, {"member": "(+1/0)", "HSE06": 2.14, "DD-r²SCAN": 2.35, "HISS": 2.51, "r²SCAN": 1.57}, {"member": "(0/-1)", "HSE06": 2.64, "DD-r²SCAN": 2.88, "HISS": 3.05, "r²SCAN": 2.07}, {"member": "(-1/-2)", "note": "Its own record has further notes. It's outside the gap in r²SCAN.", "HSE06": 3.16, "DD-r²SCAN": 3.41, "HISS": 3.58, "r²SCAN": 2.61}]}, {"quantity": "the mean of the two charges' relaxation energies, in eV", "methods_and_checks": ["DFT, in supercells of 120 to 224 sites, with the screened hybrid HSE06, r²SCAN with 1/ε∞ of exact exchange (DD-r²SCAN), the middle-range hybrid HISS and plain r²SCAN. Each has its own band edges and its own curves, along the line between the two charges' minima. A small v is a vacancy. These missed their lab check: 20 in HSE06, mostly in GaN, were too large by 0.17 eV on average (53% of their mean), as an offset and not a factor, though changes within a host were good to 28%."], "members": [{"member": "(+4/+3)", "note": "+3 is never the stable charge.", "HSE06": 0.72, "DD-r²SCAN": 0.72, "HISS": 0.76, "r²SCAN": 0.65}, {"member": "(+3/+2)", "note": "+3 is never the stable charge. Its own record has further notes.", "HSE06": 1.13, "DD-r²SCAN": 1.17, "HISS": 1.28, "r²SCAN": 1.03}, {"member": "(+2/+1)", "note": "Its own record has further notes.", "HSE06": 0.71, "DD-r²SCAN": 0.71, "HISS": 0.82, "r²SCAN": 0.57}, {"member": "(+1/0)", "HSE06": 0.57, "DD-r²SCAN": 0.58, "HISS": 0.62, "r²SCAN": 0.52}, {"member": "(0/-1)", "r²SCAN": 0.48}, {"member": "(-1/-2)", "note": "Its own record has further notes.", "HSE06": 0.52, "HISS": 0.57, "r²SCAN": 0.48}]}, {"quantity": "the classical barrier to capturing an electron, in eV, where the level is in the gap and the curves give one under 2.5", "methods_and_checks": ["DFT, in supercells of 120 to 224 sites, with the screened hybrid HSE06, r²SCAN with 1/ε∞ of exact exchange (DD-r²SCAN), the middle-range hybrid HISS and plain r²SCAN. Each has its own band edges and its own curves, along the line between the two charges' minima. A small v is a vacancy. These missed their lab check: half of 16 in HSE06 were 0.12 to 2.3 eV where the measured activation energy is under 0.09, so a high one doesn't show that the real capture is slow."], "members": [{"member": "(+4/+3)", "note": "+3 is never the stable charge. HSE06's, DD-r²SCAN's, HISS's and r²SCAN's rest on an extended curve."}, {"member": "(+3/+2)", "note": "+3 is never the stable charge. Its own record has further notes. HSE06's, DD-r²SCAN's, HISS's and r²SCAN's rest on an extended curve."}, {"member": "(+2/+1)", "note": "Its own record has further notes."}, {"member": "(+1/0)", "note": "HSE06's, DD-r²SCAN's, HISS's and r²SCAN's rest on an extended curve.", "HSE06": 0.09, "r²SCAN": 0.03}, {"member": "(0/-1)", "note": "HSE06's, DD-r²SCAN's and HISS's rest on an extended curve.", "HSE06": 0.0, "DD-r²SCAN": 0.04, "HISS": 0.07, "r²SCAN": 0.02}, {"member": "(-1/-2)", "note": "Its own record has further notes.", "DD-r²SCAN": 0.03, "HISS": 0.0}]}, {"quantity": "the classical barrier to capturing a hole, in eV, where the level is in the gap and the curves give one under 2.5", "methods_and_checks": ["DFT, in supercells of 120 to 224 sites, with the screened hybrid HSE06, r²SCAN with 1/ε∞ of exact exchange (DD-r²SCAN), the middle-range hybrid HISS and plain r²SCAN. Each has its own band edges and its own curves, along the line between the two charges' minima. A small v is a vacancy. These missed their lab check: half of 16 in HSE06 were 0.12 to 2.3 eV where the measured activation energy is under 0.09, so a high one doesn't show that the real capture is slow."], "members": [{"member": "(+4/+3)", "note": "+3 is never the stable charge.", "HSE06": 0.05, "r²SCAN": 0.02}, {"member": "(+3/+2)", "note": "+3 is never the stable charge. Its own record has further notes. HSE06's rests on an extended curve.", "HSE06": 0.08}, {"member": "(+2/+1)", "note": "Its own record has further notes. HSE06's, DD-r²SCAN's, HISS's and r²SCAN's rest on an extended curve.", "r²SCAN": 0.0}, {"member": "(+1/0)"}, {"member": "(0/-1)", "note": "HSE06's and r²SCAN's rest on an extended curve."}, {"member": "(-1/-2)", "note": "Its own record has further notes. HSE06's is over 2.5."}]}]}